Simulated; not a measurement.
{"formula": "KMgCoH6", "space_group": "P312", "property": "refractive index and optical absorption", "method": {"name": "r²SCAN by independent particles, moved to HSE06's gap, without excitons, local fields, phonons or spin–orbit coupling", "program": "dft"}, "notes": ["The onsets share the error of HSE06's gap. In our tests on eight compounds of Cr, Fe, Co or Ni without moments, HSE06's gap was always wider than the measured one, by 0.5 to 2.3 eV, about as much as it lay above plain r²SCAN's.", "Coordinates of k are in the reciprocal axes of the conventional cell.", "The remaining notes are on the crystal's structure and ground state.", "The gap in r²SCAN is typically 20 to 30% too narrow, by our tests."], "caution": "Some of these results are doubtful; see the notes after them.", "values": {"refractive_index_at_long_wavelengths": 1.72, "electronic_permittivity": 2.97, "refractive_index_at_589_nm": 1.76, "refractive_index_at_589_nm_by_polarisation": {"across c": 1.78, "along c": 1.72}, "birefringence_at_long_wavelengths": 0.052, "birefringence_at_589_nm": 0.059, "abbe_number": 32, "onset_of_direct_absorption_at_1_per_μm_eV": 4.63, "onset_above_band_gap_eV": 0.36, "onset_of_direct_absorption_at_10_per_μm_eV": 5.97, "direct_absorption_at_589_nm_per_μm": 0, "efficiency_of_an_ideal_solar_cell_0.5_μm_thick_by_direct_absorption_percent": 0.0}, "structure": {"cell": {"a": 4.62, "c": 5.619}, "sites": [["K", "1a", 0, 0, 0], ["Mg", "1d", "1/3", "2/3", 0.5], ["Co", "1f", "2/3", "1/3", 0.5], ["H", "6l", 0.4053, 0.0714, 0.6669]], "relaxed_in": "r²SCAN", "starting_structure": "a calculated one from the Alexandria database"}, "ground_state": {"method": "r²SCAN", "program": "dft", "energy_above_hull_meV_per_atom": 0, "magnetic_order": "none"}, "notes_on_the_results": {"notes": ["The shift to HSE06's gap, of 1.89 eV, is probably set by d or f levels. It would then be false for the other transitions, and this spectrum far from the real one.", "Every transition is moved up by 1.89 eV, which makes the least direct gap 4.52 eV, as in HSE06. The band gap in HSE06 is 4.28 eV, and without phonons nothing is absorbed between the two.", "The transition across r²SCAN's least direct gap, at a point near k = (0.67, −0.33, 0.42), is forbidden or nearly so: its Kane energy 2|p|²/m is under 0.01 eV. The first transition at that point whose mean Kane energy is 1 eV or more lies 2.10 eV higher.", "Some polarisation reaches 1 per μm at 4.62 eV, and at 5.10 eV all of them do, a spread of 0.48 eV. By axis, it is first reached at 4.62 eV across c and 5.10 eV along c.", "Up to 12 eV, the mean ε₂, smoothed by 0.1 eV, has peaks of 0.91 at 6.1 eV, 7.4 at 7.6 eV, 3.0 at 9.7 eV and 3.4 at 10.3 eV.", "Spin–orbit coupling, which is left out, narrows the band gap by 0.06 eV, and may move the onsets by as much.", "If this gap lies between the filled and the empty d levels of Co, HSE06 may overstate it, since in pyrite it sets such levels over 1 eV farther apart than GW does (Zhang and Jiang, 2021, Front. Chem. 9, 747972). The onsets would then be too high, and the index too low."], "on_the_method": {"known_error": "In our test on pyrite, in which so large a shift was set by d levels, this method put the edge of absorption over 1 eV too high."}}, "run_times": {"this_property": ["HSE06 single point with band energies (9 atoms, 100 k-points, bands at 5 k-points): 13 s on 16 vCPUs (AMD EPYC).", "r²SCAN single point with independent-particle optics (9 atoms, 180 k-points, 51 bands, k·p interpolation between the k-points): 31 s on 4 vCPUs (AMD EPYC).", "r²SCAN single point with independent-particle optics (9 atoms, 180 k-points, 1 k-point for the optics, 19 empty bands): 11 s on 4 vCPUs (AMD EPYC).", "Together these used 6.3 vCPU-minutes."]}}